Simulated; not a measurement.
{"formula": "NdPt2", "space_group": "Fd-3m", "property": "relaxed structure and ground state", "method": {"name": "r²SCAN", "program": "VASP 6.6.1", "in_general": "The crystal is relaxed with density functional theory in VASP, a plane-wave PAW code, using r²SCAN, a meta-GGA functional, with spin. DFT starts from a learned potential's guess (PET-MAD or PET-OMat) where that lies near the starting structure, and from the starting structure too where the guess goes far. A few collinear magnetic orders are tried wherever a moment survives, and the relaxation keeps the starting symmetry unless such an order lowers it. All this is at 0 K, for perfectly ordered crystals, without zero-point energy, spin–orbit coupling, a Hubbard U or long-range dispersion forces. VASP gives the energies, forces and stresses, and our own optimiser moves the atoms and the cell, with the stress corrected for the finite cutoff.", "caveats": ["Holding 4f in the core leaves false steps in formation energy. Beyond La's own error against measurement, our sesquioxides in plain r²SCAN are bound too weakly by 0.4 eV for each Pr, 0.2 for Nd and 0.1 for Sm, Gd or Lu, and too strongly by 0.1 for Tb to Er and 0.25 for Tm.", "The steps are smaller in halides and alloys. The energy above competing phases mostly cancels these steps. A frozen 4f shell overstates the lanthanides' contraction. In our r²SCAN tests against measured cells, insulators' volumes were typically 2% too large with Pr or Nd and 1 to 2% too small with Dy to Tm, against 0.5% too large with Y, La or Lu.", "Our PAW files hold the 4f electrons of Nd in the core, as those of a trivalent ion, so its 4f moments and levels are left out unless a method treats that shell by name."]}, "notes": ["Nd is calculated as trivalent, with its 4f electrons held in the core, so their moment and levels are left out.", "Holding 4f in the core leaves false steps in formation energy. Beyond La's own error against measurement, our sesquioxides in plain r²SCAN are bound too weakly by 0.4 eV for each Pr, 0.2 for Nd and 0.1 for Sm, Gd or Lu, and too strongly by 0.1 for Tb to Er and 0.25 for Tm. The steps are smaller in halides and alloys. The energy above competing phases mostly cancels these steps. A frozen 4f shell overstates the lanthanides' contraction. In our r²SCAN tests against measured cells, insulators' volumes were typically 2% too large with Pr or Nd and 1 to 2% too small with Dy to Tm, against 0.5% too large with Y, La or Lu."], "values": {"volume_Å3_per_atom": 19.42, "density_g_per_cm3": 15.23, "formation_energy_eV_per_atom": -1.145, "band_gap_eV": 0.0, "magnetic_order_without_4f_moments": "none"}, "structure": {"origin_choice": 2, "cell": {"a": 7.754}, "sites": [["Nd", "8a", 0.125, 0.125, 0.125], ["Pt", "16d", 0.5, 0.5, 0.5]], "relaxed_in": "r²SCAN", "starting_structure": "a measured one from the Crystallography Open Database", "before_relaxation": {"space_group": "Fd-3m", "origin_choice": 2, "cell": {"a": 7.694}, "sites": [["Nd", "8a", 0.125, 0.125, 0.125], ["Pt", "16d", 0.5, 0.5, 0.5]]}}, "measured": ["Measured at an unlisted temperature: a = 7.694 Å (Compton and Matthias, Acta Crystallographica 12, 651, 1959; COD 2310887). The relaxed volume is 2.4% larger."], "notes_on_the_results": {"notes": ["Relaxed NdPt₂: space group Fd-3m, 6 atoms in the primitive cell, 19.42 Å³ per atom, 15.23 g/cm³", "Neighbours: Nd has 12 Pt at 3.21 Å and 4 Nd at 3.36 Å. Pt has 6 Pt at 2.74 Å and 6 Nd at 3.21 Å [icosahedron].", "Formation energy: −1.145 eV per atom, from double hcp Nd (space group P6_3/mmc) and fcc Pt (space group Fm-3m).", "Magnetism: no moments. No lower state came from starting with parallel spins. Nd's 4f moment is left out, since its 4f electrons are held in the core.", "Band gap (r²SCAN): none, so it is a metal. Its electrons could fill whole bands, but these overlap the next by at least 0.83 eV. The density of states at the Fermi level, averaged over about 0.1 eV, is 0.26 per eV per atom."]}, "run_times": {"this_calculation": ["The learned potential PET-OMat, first guess at the structure, which DFT may not use (6 atoms): 8 s on 4 vCPUs (Intel Xeon).", "VASP, r²SCAN single point, 4 runs (6 atoms): from 41 s (6×6×6 k-mesh, light settings) to 1.8 min (6×6×6 k-mesh, spin-polarised, light settings) on 4 vCPUs, summing to 4.8 min.", "The learned potential PET-OMat, finite-difference Hessian to precondition DFT's relaxation (6 atoms): 12 s on 4 vCPUs (AMD EPYC).", "VASP, r²SCAN relaxation (6 atoms, 6×6×6 k-mesh, 2 steps): 2.4 min on 4 vCPUs (AMD EPYC).", "VASP, r²SCAN single point with band energies (6 atoms, 7×7×7 k-mesh, bands at 238 k-points): 8.3 min on 4 vCPUs (AMD EPYC).", "Together these used 63 vCPU-minutes."]}}